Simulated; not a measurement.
{"formula": "Ni3V2O8", "space_group": "Cmce", "property": "surface energy and band edges", "of": {"face": "(0 1 0)", "termination": "half a plane of O, with NiVO2 at 1.46 Å beneath it as cut"}, "method": {"name": "r²SCAN+U (U = 2.4 eV on Ni and 1 eV on V) on a slab, with HSE06 for the band edges that are marked so", "program": "dft", "known_error": "Magnets with a gap are untested, and on ten faces of other crystals ionisation energies were on average 0.8 eV too low in r²SCAN and 0.4 eV off in HSE06, and up to 1.7 and 1.1 too low. No slab in those tests had a U."}, "notes": ["The slab was started in the crystal's magnetic order, and no other was tried at the face.", "The band edges are the crystal's own, and leave out the face's states in the gap.", "The moments are sizes, for each element's outermost atoms, however deep those lie. Each is within a sphere whose radius is about 0.4 of its atom's shortest bond, so a change in that bond at the face changes the value by that alone.", "The cut leaves half of one plane on each side, and a face that ends in a whole plane can have very different values.", "The cut breaks 16.4 Ni–O (2.01 Å) bonds per nm², for the two new faces together.", "With a U, the d or f electrons at a face may have several states, and no other was sought.", "The slab is bare and stoichiometric. A learned potential (PET-OMat) chose its cut and starting positions, from which r²SCAN+U relaxed it, with its middle held. A reconstruction may have been missed.", "The remaining notes are on the crystal's structure and ground state.", "In our tests on oxides of divalent Mn or Ni, the gap in r²SCAN with a U was mostly too narrow, by up to 1.8 eV.", "r²SCAN+U can choose the wrong magnetic order, or give one to a crystal that really has none."], "caution": "The crystal's structure or ground state is in some doubt; see the notes after the results.", "structure": {"cell": {"a": 5.92, "b": 11.402, "c": 8.237}, "sites": [["Ni", "4a", 0, 0, 0], ["Ni", "8e", 0.25, 0.1304, 0.25], ["V", "8f", 0, 0.124, 0.6188], ["O", "8f", 0, -0.0004, 0.2459], ["O", "8f", 0, 0.2489, 0.2298], ["O", "16g", 0.2338, 0.1187, 0.4992]], "relaxed_in": "r²SCAN+U (U = 2.4 eV on Ni and 1 eV on V)", "starting_structure": "a measured one from the Crystallography Open Database", "slab": {"atoms": 78, "thickness_A": 17.1, "surface_cell": {"a": 5.92, "b": 8.24, "gamma": 90.0}}}, "values": {"surface_energy_J_per_m2": 1.28, "ionisation_energy_eV": 8.03, "electron_affinity_eV": 5.2, "ionisation_energy_hse06_eV": 8.67, "electron_affinity_hse06_eV": 4.77, "gap_at_face_eV": 2.41, "filled_surface_states_above_valence_top_eV": 0.18, "empty_surface_states_below_conduction_bottom_eV": 0.24, "tensile_surface_stress_averaged_over_directions_N_per_m": -0.1, "outer_atoms_move_out_from_slab_middle_A": {"O": -0.08}, "moment_within_spheres_of_topmost_atoms_μB": {"Ni": 1.57}, "their_moment_within_spheres_in_the_crystal_μB": {"Ni": 1.68}}, "ground_state": {"method": "r²SCAN+U", "program": "dft", "energy_above_hull_meV_per_atom": 0, "magnetic_order": "ferrimagnetic", "kind_of_order_is_decided_in_this_method": false}, "notes_on_the_results": {"notes": ["Another cut of this face gives 1.39 J/m².", "The remaining notes are on the crystal's structure and ground state.", "The magnetic order is undecided, since the lowest states are too close to rank with confidence.", "The gap depends on the order: in r²SCAN+U and on the same k-points, another state, with opposed spins and no net moment, has a gap that is 0.07 eV wider."]}, "run_times": {"this_property": ["The learned potential PET-OMat, first guess at the structure, which DFT may not use (26 atoms): 12 s on 4 vCPUs (AMD EPYC).", "The learned potential PET-OMat, screening and relaxations of candidate slabs, 4 runs: from 61 s (at most 96 atoms, 1 face) to 7.0 min (at most 200 atoms, 8 faces) on 16 vCPUs, summing to 14 min.", "r²SCAN+U relaxation in a fixed cell, 7 runs (spin-polarised, cell with vacuum): from 3.1 min (52 atoms, 6 k-points, 4 steps) to 23 min (78 atoms, 6 k-points, 6 steps) on 16 vCPUs (AMD EPYC), summing to 59 min.", "r²SCAN+U single point, 12 runs (spin-polarised): from 21 s (26 atoms, 48 k-points) to 11 min (78 atoms, 12 k-points, cell with vacuum) on 16 vCPUs, summing to 45 min.", "r²SCAN+U single point (52 atoms, 16 k-points, spin-polarised, cell with vacuum): 17 min on 32 vCPUs (AMD EPYC).", "r²SCAN+U single point with band energies, 3 runs (78 atoms, 12 k-points, spin-polarised, cell with vacuum): from 5.7 min to 16 min (both of those: bands at 29 k-points) on 32 vCPUs (AMD EPYC), summing to 36 min.", "r²SCAN+U single point with band energies (26 atoms, 32 k-points, bands at 1 k-point, spin-polarised): 94 s on 4 vCPUs (Intel Xeon).", "HSE06 single point with band energies (26 atoms, 32 k-points, bands at 2 k-points, spin-polarised): 3.3 min on 16 vCPUs (AMD EPYC).", "HSE06 single point, 3 runs (52 atoms, spin-polarised, cell with vacuum): from 37 min (6 k-points) to 47 min (4 k-points) on 16 vCPUs (AMD EPYC), summing to 2.2 h.", "r²SCAN+U single point, with its SCF unconverged (52 atoms, 16 k-points, spin-polarised, cell with vacuum): 15 min on 16 vCPUs (AMD EPYC).", "Together these used 100 vCPU-hours.", "These runs were for 4 cuts of its faces together."]}}